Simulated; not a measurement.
{"formula": "HgAlTeI", "space_group": "P3m1", "property": "one free layer's structure and bands, and the energy to peel it off the crystal", "method": {"name": "r²SCAN+rVV10", "program": "dft", "known_error": "In our tests its exfoliation energies lay within the wide scatter of measurements for three crystals and 35% under the one measurement for a fourth, the gaps of 11 monolayers were on average a fifth narrower than tunnelling spectra give on a substrate (which itself narrows them), and the ionisation energies of three dichalcogenides were within 0.15 eV of the usual values on a substrate, so that with the narrow gaps their affinities came out 0.4 to 0.6 eV too large, while wide-gap BN's ionisation energy was 1.5 eV too small."}, "notes": ["A layer's two faces differ, and the crystal's layers all point one way, so the free layer's energy includes that of the field across it, which the crystal lacks.", "The layer is polar, so its ionisation energies and affinities are for its lower face and then its upper one, by the heights in its structure.", "The layer was relaxed with about 14 Å of vacuum between its images, keeping its symmetry, and wasn't tested for distortions or unstable vibrations. Its cell is converged to about 0.3% by its stress, with any steps made between relaxations in fixed cells.", "The space group and the ground state are the bulk crystal's, as are the sizes of the errors in the later notes, though their warnings about the method hold for the layer too.", "The remaining notes are on the crystal's structure and ground state.", "The gap in r²SCAN+rVV10 is typically 20 to 30% too narrow, by our tests.", "With spin–orbit coupling a gap in r²SCAN+rVV10 is usually too narrow, so it needn't be nearer the real one than the gap without."], "caution": "Some of these results are doubtful; see the notes after them.", "values": {"exfoliation_energy_meV_per_Å2": 18.2, "exfoliation_energy_meV_per_atom": 67, "layer_band_gap_eV": 2.17, "layer_gap_is_direct": false, "layer_least_direct_gap_eV": 2.39, "layer_valence_top_at": "K", "layer_conduction_bottom_at": "M", "layer_ionisation_energy_eV": [5.24, 6.27], "layer_electron_affinity_eV": [3.07, 4.1], "layer_step_in_vacuum_level_eV": 1.03, "layer_magnetic_order": "none", "layer_thickness_between_outermost_nuclei_Å": 6.67, "layer_strain_when_freed_percent": 0.0, "layer_spacing_in_the_crystal_Å": 9.68, "shortest_contact_between_layers_Å": 3.88}, "structure": {"free_layer": {"layer_group_in_its_standard_setting": "p3m1", "cell": {"a": 4.113, "b": 4.113, "gamma": 120.0}, "columns": ["element", "x", "y", "height_Å"], "atoms": [["Hg", 0.0, 0.0, 3.337], ["Al", 0.6667, 0.3333, -2.116], ["Te", 0.3333, 0.6667, -3.337], ["I", 0.6667, 0.3333, 0.344]], "relaxed_in": "r²SCAN+rVV10"}, "bulk_crystal": {"cell": {"a": 4.113, "c": 9.678}, "sites": [["Hg", "1a", 0, 0, 0], ["Al", "1b", "1/3", "2/3", 0.4424], ["Te", "1c", "2/3", "1/3", 0.3167], ["I", "1b", "1/3", "2/3", 0.6981]], "relaxed_in": "r²SCAN+rVV10", "starting_structure": "a calculated one from the Alexandria database"}}, "ground_state": {"method": "r²SCAN+rVV10", "program": "dft", "energy_above_hull_meV_per_atom": 82, "magnetic_order": "none"}, "notes_on_the_results": {"notes": ["Where the edges lie is less sure than the gap, since other valleys may come close.", "The layer's gap in HSE06 isn't given, since that is set up only for a layer with a gap of its own whose two faces' vacuum levels differ by under 0.5 eV.", "In the DFT code's r²SCAN+rVV10, with no dipole correction, the layer's gap is 1.94 eV with spin–orbit coupling and 2.25 eV without. Without the dipole correction, the field of the layer's images can move both these results, so neither can be set against the 2.17 eV that it has with that correction.", "The gap with spin–orbit coupling isn't given as a value, since its run lacks a dipole correction.", "The layer's values leave out spin–orbit coupling, which can narrow a gap by several tenths of an eV, and move its edges, where they have Hg, Te or I states.", "The shortest contact between the crystal's layers is Hg–Te, which may be partly a chemical bond, unlike those in the van der Waals crystals of our tests.", "The remaining notes are on the crystal's structure and ground state.", "The crystal's relaxation moved far from the starting structure.", "The crystal's relaxation began in space group Cm with 4 atoms in the primitive cell, and ended within 0.03 Å of the higher symmetry of space group P3m1."]}, "run_times": {"this_property": ["r²SCAN+rVV10 single point, 7 runs (4 atoms): from 5 s (25 k-points, cell with vacuum) to 16 s (108 k-points) on 4 vCPUs (Intel Xeon), summing to 77 s.", "r²SCAN+rVV10 relaxation in a fixed cell, 2 runs (4 atoms, 36 k-points, cell with vacuum): 15 s (4 steps) and 18 s (5 steps) on 4 vCPUs (Intel Xeon).", "r²SCAN+rVV10 single point with band energies, 4 runs (4 atoms, 36 k-points, cell with vacuum): from 12 s (bands at 24 k-points) to 25 s (bands at 33 k-points) on 4 vCPUs (Intel Xeon), summing to 66 s.", "r²SCAN+rVV10+SOC single point with band energies (4 atoms, 25 k-points, bands at 9 k-points, cell with vacuum): 11 s on 4 vCPUs (Intel Xeon).", "r²SCAN+rVV10+SOC single point with band energies (4 atoms, 25 k-points, with a search for the band edges over many further k-points, cell with vacuum): 10 s on 16 vCPUs (Intel Xeon).", "Together these used 15 vCPU-minutes."]}}